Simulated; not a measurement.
{"material": "CuPd(110) on C(0001) (graphite structure)", "family": "metal films on covalent crystals", "design": {"metal": "CuPd(110)", "substrate": "graphite(0001)"}, "interface": "CuPd(110) on C(0001) (graphite structure)", "metal_structure": "caesium chloride", "model": "A clean film on a clean face, at 0 K. It is strained to a common cell with at least six of its atoms to a layer, and never to a smaller one or a multiple of that, even where the two lattices match, so it usually meets the face at many different sites. The work of adhesion is the work to part them, or twice the metal's surface energy if that is less. The contact angle follows from it by the Young–Dupré equation.", "method": "r²SCAN+rVV10 with PAW at 450 eV, in the DFT code. The learned potential PET-MAD searched for the face's reconstruction and the film's placing, and DFT relaxed the lowest that it found, with the ceramic's lower half held and the film's outer layers rigid. There is no dipole correction. The ceramic's surface energy is for a slab 50 Å thick, with four times the layers of the one under the film and all its atoms free, by r²SCAN+rVV10, with its own PAW datasets and a smooth cutoff centred on 450 eV, with a dipole correction and 0.05 eV of smearing. A slab half as thick gives the same within 1%. Each material's crystal, the ceramic's surface energy, the metal's and an insulator's band edges were calculated once beforehand, and aren't among this design's timed runs. The crystals and edges are from the DFT code, and a surface energy whose method isn't given above is from the DFT code.", "check_against_measurements": {"summary": "This method failed its check. The work of adhesion was compared with published wetting, mostly read at second hand. Nearly all is of liquid drops, whose works were divided by 0.78, the median ratio of the liquids' measured tensions to the calculated surface energies. On 27 pairs, changes were 0.65 J/m² off, where 0.45 was allowed and predicting none gives 0.61, and the values were 0.7 J/m² too high on average, perhaps because the measured faces were oxidised. Changes of metal on one crystal were 0.44 off, against 0.70, and changes of crystal 0.92, against 0.36. The angle was not scored, and the height and the barrier are unchecked. Only six of the listed crystals were compared, and no film of Sb, Bi or a compound.", "properties": {}}, "warnings": ["The film is perfectly ordered, and none of its elements is let gather at a face. Its contact angle is only formal."], "caution": "Some of these results are doubtful; see the notes after them.", "work_of_adhesion_J_per_m2": 0.57, "work_to_part_J_per_m2": 0.57, "work_to_part_before_sides_relax_J_per_m2": 0.58, "work_to_part_by_PET_MAD_J_per_m2": 0.14, "given_back_as_sides_relax_J_per_m2": {"film": 0.0, "ceramic": 0.02}, "contact_angle_degrees": 135, "metal_surface_energy_J_per_m2": 1.95, "ceramic_surface_energy_mean_of_both_faces_J_per_m2": 0.22, "first_layer_above_highest_ceramic_atom_angstrom": 3.09, "first_layer_to_nearest_ceramic_atom": {"Cu–C": {"least_angstrom": 3.13, "mean_angstrom": 3.17, "film_atoms": 5, "film_atoms_near_the_least": 5, "near_means_within_angstrom": 0.35}, "Pd–C": {"least_angstrom": 3.1, "mean_angstrom": 3.15, "film_atoms": 5, "film_atoms_near_the_least": 5, "near_means_within_angstrom": 0.35}}, "in_the_top_angstrom_of_a_cell_of_the_bare_face": "2 C", "area_angstrom2": 62.6, "film_principal_strains": [0.0138, -0.0067], "angle_as_laid_between_film_shortest_in_plane_bond_and_face_shortest_repeat_degrees": 4.7, "k_mesh": [6, 2, 1], "crystals": ["CuPd is indexed in Pm-3m, with a = 2.966 Å, as DFT relaxed it. It started from the Crystallography Open Database's entry 9008813, which PET-MAD relaxed first."], "structure_relaxed_by_PET_MAD": {"cell_angstrom": [[0.0, 4.252, 0.0], [-14.731, 0.0, 0.0], [0.0, 0.0, 31.387]], "elements": ["C", "C", "C", "C", "C", "C", "C", "C", "C", "C", "C", "C", "C", "C", "C", "C", "C", "C", "C", "C", "C", "C", "C", "C", "C", "C", "C", "C", "C", "C", "C", "C", "C", "C", "C", "C", "C", "C", "C", "C", "C", "C", "C", "C", "C", "C", "C", "C", "C", "C", "C", "C", "C", "C", "C", "C", "C", "C", "C", "C", "C", "C", "C", "C", "C", "C", "C", "C", "C", "C", "C", "C", "C", "C", "C", "C", "C", "C", "C", "C", "C", "C", "C", "C", "C", "C", "C", "C", "C", "C", "C", "C", "C", "C", "C", "C", "Pd", "Pd", "Pd", "Pd", "Pd", "Cu", "Cu", "Cu", "Cu", "Cu", "Pd", "Pd", "Pd", "Pd", "Pd", "Cu", "Cu", "Cu", "Cu", "Cu", "Pd", "Pd", "Pd", "Pd", "Pd", "Cu", "Cu", "Cu", "Cu", "Cu", "Pd", "Pd", "Pd", "Pd", "Pd", "Cu", "Cu", "Cu", "Cu", "Cu"], "positions_angstrom": [[-12.312, 4.235, 5.5], [-13.54, 2.109, 5.5], [-9.857, 4.235, 5.5], [-11.085, 2.109, 5.5], [-7.402, 4.235, 5.5], [-8.63, 2.109, 5.5], [-4.947, 4.235, 5.5], [-6.174, 2.109, 5.5], [-2.492, 4.235, 5.5], [-3.719, 2.109, 5.5], [-0.037, 4.235, 5.5], [-1.264, 2.109, 5.5], [-11.085, 0.692, 5.5], [-12.312, 2.818, 5.5], [-8.63, 0.692, 5.5], [-9.857, 2.818, 5.5], [-6.174, 0.692, 5.5], [-7.402, 2.818, 5.5], [-3.719, 0.692, 5.5], [-4.947, 2.818, 5.5], [-1.264, 0.692, 5.5], [-2.492, 2.818, 5.5], [-13.54, 0.692, 5.5], [-0.037, 2.818, 5.5], [-12.276, 0.0, 9.065], [-13.503, 2.126, 9.065], [-9.82, 0.0, 9.065], [-11.048, 2.126, 9.065], [-7.365, 0.0, 9.065], [-8.593, 2.126, 9.065], [-4.91, 0.0, 9.065], [-6.138, 2.126, 9.065], [-2.455, 0.0, 9.065], [-3.683, 2.126, 9.065], [0.0, 0.0, 9.065], [-1.228, 2.126, 9.065], [-12.276, 1.418, 9.065], [-13.503, 3.544, 9.065], [-9.82, 1.418, 9.065], [-11.048, 3.544, 9.065], [-7.365, 1.418, 9.065], [-8.593, 3.544, 9.065], [-4.91, 1.418, 9.065], [-6.138, 3.544, 9.065], [-2.455, 1.418, 9.065], [-3.683, 3.544, 9.065], [0.0, 1.418, 9.065], [-1.228, 3.544, 9.065], [-12.264, -0.088, 12.827], [-13.491, 2.038, 12.828], [-9.809, -0.088, 12.828], [-11.036, 2.038, 12.828], [-7.354, -0.088, 12.83], [-8.581, 2.038, 12.829], [-4.898, -0.088, 12.83], [-6.126, 2.038, 12.83], [-2.443, -0.088, 12.828], [-3.671, 2.038, 12.829], [0.012, -0.088, 12.828], [-1.216, 2.038, 12.828], [-11.036, 0.62, 12.828], [-12.264, 2.747, 12.828], [-8.581, 0.62, 12.83], [-9.809, 2.747, 12.829], [-6.126, 0.62, 12.83], [-7.354, 2.747, 12.83], [-3.671, 0.62, 12.829], [-4.898, 2.747, 12.829], [-1.216, 0.62, 12.828], [-2.443, 2.747, 12.828], [-13.491, 0.62, 12.828], [0.012, 2.747, 12.828], [-12.236, -0.149, 16.544], [-13.463, 1.978, 16.547], [-9.781, -0.151, 16.544], [-11.008, 1.977, 16.547], [-7.325, -0.154, 16.547], [-8.553, 1.975, 16.549], [-4.87, -0.154, 16.548], [-6.098, 1.974, 16.553], [-2.414, -0.152, 16.544], [-3.642, 1.975, 16.549], [-14.69, -0.149, 16.543], [-1.187, 1.977, 16.546], [-12.235, 1.268, 16.547], [-13.463, 3.397, 16.544], [-9.78, 1.266, 16.547], [-11.007, 3.395, 16.543], [-7.325, 1.265, 16.552], [-8.552, 3.393, 16.545], [-4.87, 1.265, 16.551], [-6.098, 3.392, 16.547], [-2.415, 1.266, 16.547], [-3.643, 3.393, 16.544], [-14.69, 1.268, 16.548], [-1.188, 3.395, 16.544], [-13.437, 5.942, 19.563], [-16.386, 5.944, 19.567], [-19.331, 5.945, 19.563], [-22.274, 5.944, 19.563], [-25.219, 5.943, 19.568], [-14.913, 3.825, 19.605], [-17.861, 3.83, 19.61], [-20.803, 3.831, 19.611], [-23.746, 3.828, 19.61], [-26.694, 3.825, 19.605], [-13.438, 3.644, 21.692], [-16.383, 3.643, 21.694], [-19.33, 3.64, 21.696], [-22.276, 3.64, 21.696], [-25.222, 3.643, 21.694], [-14.91, 5.763, 21.657], [-17.858, 5.761, 21.658], [-20.803, 5.76, 21.657], [-23.747, 5.761, 21.658], [-26.696, 5.762, 21.657], [-13.436, 5.782, 23.789], [-16.382, 5.782, 23.789], [-19.328, 5.782, 23.789], [-22.274, 5.782, 23.789], [-25.22, 5.782, 23.789], [-14.909, 3.656, 23.789], [-17.855, 3.656, 23.789], [-20.801, 3.656, 23.789], [-23.747, 3.656, 23.789], [-26.694, 3.656, 23.789], [-13.436, 3.656, 25.887], [-16.382, 3.656, 25.887], [-19.328, 3.656, 25.887], [-22.274, 3.656, 25.887], [-25.22, 3.656, 25.887], [-14.909, 5.782, 25.887], [-17.855, 5.782, 25.887], [-20.801, 5.782, 25.887], [-23.747, 5.782, 25.887], [-26.694, 5.782, 25.887]]}, "structure_relaxed_by_DFT": {"cell_angstrom": [[0.0, 4.252, 0.0], [-14.731, 0.0, 0.0], [0.0, 0.0, 31.387]], "elements": ["C", "C", "C", "C", "C", "C", "C", "C", "C", "C", "C", "C", "C", "C", "C", "C", "C", "C", "C", "C", "C", "C", "C", "C", "C", "C", "C", "C", "C", "C", "C", "C", "C", "C", "C", "C", "C", "C", "C", "C", "C", "C", "C", "C", "C", "C", "C", "C", "C", "C", "C", "C", "C", "C", "C", "C", "C", "C", "C", "C", "C", "C", "C", "C", "C", "C", "C", "C", "C", "C", "C", "C", "C", "C", "C", "C", "C", "C", "C", "C", "C", "C", "C", "C", "C", "C", "C", "C", "C", "C", "C", "C", "C", "C", "C", "C", "Pd", "Pd", "Pd", "Pd", "Pd", "Cu", "Cu", "Cu", "Cu", "Cu", "Pd", "Pd", "Pd", "Pd", "Pd", "Cu", "Cu", "Cu", "Cu", "Cu", "Pd", "Pd", "Pd", "Pd", "Pd", "Cu", "Cu", "Cu", "Cu", "Cu", "Pd", "Pd", "Pd", "Pd", "Pd", "Cu", "Cu", "Cu", "Cu", "Cu"], "positions_angstrom": [[-12.312, 4.235, 5.5], [-13.54, 2.109, 5.5], [-9.857, 4.235, 5.5], [-11.085, 2.109, 5.5], [-7.402, 4.235, 5.5], [-8.63, 2.109, 5.5], [-4.947, 4.235, 5.5], [-6.174, 2.109, 5.5], [-2.492, 4.235, 5.5], [-3.719, 2.109, 5.5], [-0.037, 4.235, 5.5], [-1.264, 2.109, 5.5], [-11.085, 0.692, 5.5], [-12.312, 2.818, 5.5], [-8.63, 0.692, 5.5], [-9.857, 2.818, 5.5], [-6.174, 0.692, 5.5], [-7.402, 2.818, 5.5], [-3.719, 0.692, 5.5], [-4.947, 2.818, 5.5], [-1.264, 0.692, 5.5], [-2.492, 2.818, 5.5], [-13.54, 0.692, 5.5], [-0.037, 2.818, 5.5], [-12.276, 0.0, 9.065], [-13.503, 2.126, 9.065], [-9.82, 0.0, 9.065], [-11.048, 2.126, 9.065], [-7.365, 0.0, 9.065], [-8.593, 2.126, 9.065], [-4.91, 0.0, 9.065], [-6.138, 2.126, 9.065], [-2.455, 0.0, 9.065], [-3.683, 2.126, 9.065], [0.0, 0.0, 9.065], [-1.228, 2.126, 9.065], [-12.276, 1.418, 9.065], [-13.503, 3.544, 9.065], [-9.82, 1.418, 9.065], [-11.048, 3.544, 9.065], [-7.365, 1.418, 9.065], [-8.593, 3.544, 9.065], [-4.91, 1.418, 9.065], [-6.138, 3.544, 9.065], [-2.455, 1.418, 9.065], [-3.683, 3.544, 9.065], [0.0, 1.418, 9.065], [-1.228, 3.544, 9.065], [-12.259, -0.106, 12.563], [-13.486, 2.02, 12.562], [-9.804, -0.106, 12.57], [-11.031, 2.02, 12.566], [-7.348, -0.106, 12.576], [-8.576, 2.02, 12.574], [-4.893, -0.106, 12.576], [-6.121, 2.02, 12.577], [-2.438, -0.106, 12.569], [-3.666, 2.02, 12.573], [0.017, -0.106, 12.563], [-1.211, 2.02, 12.566], [-11.031, 0.603, 12.566], [-12.259, 2.729, 12.564], [-8.576, 0.603, 12.574], [-9.804, 2.729, 12.57], [-6.121, 0.603, 12.577], [-7.348, 2.729, 12.576], [-3.666, 0.603, 12.573], [-4.893, 2.729, 12.576], [-1.211, 0.603, 12.566], [-2.438, 2.729, 12.569], [-13.486, 0.603, 12.562], [0.017, 2.729, 12.563], [-12.244, -0.129, 16.037], [-13.471, 1.998, 16.043], [-9.789, -0.128, 16.056], [-11.017, 1.999, 16.054], [-7.334, -0.128, 16.076], [-8.562, 2.0, 16.074], [-4.878, -0.128, 16.074], [-6.106, 2.0, 16.085], [-2.423, -0.128, 16.054], [-3.65, 2.0, 16.072], [-14.698, -0.129, 16.036], [-1.195, 1.998, 16.052], [-12.244, 1.288, 16.044], [-13.471, 3.416, 16.033], [-9.789, 1.289, 16.065], [-11.016, 3.416, 16.045], [-7.334, 1.29, 16.088], [-8.561, 3.417, 16.067], [-4.878, 1.29, 16.086], [-6.106, 3.417, 16.078], [-2.423, 1.289, 16.062], [-3.65, 3.416, 16.064], [-14.698, 1.288, 16.042], [-1.195, 3.416, 16.043], [-13.437, 5.813, 19.168], [-16.384, 5.808, 19.169], [-19.33, 5.797, 19.168], [-22.275, 5.796, 19.167], [-25.222, 5.806, 19.169], [-14.911, 3.684, 19.192], [-17.857, 3.676, 19.194], [-20.803, 3.67, 19.195], [-23.748, 3.674, 19.194], [-26.695, 3.683, 19.192], [-13.438, 3.697, 21.27], [-16.384, 3.696, 21.27], [-19.33, 3.693, 21.271], [-22.276, 3.693, 21.271], [-25.222, 3.695, 21.27], [-14.911, 5.822, 21.249], [-17.857, 5.821, 21.249], [-20.803, 5.82, 21.249], [-23.748, 5.82, 21.249], [-26.695, 5.822, 21.249], [-13.437, 5.84, 23.357], [-16.384, 5.84, 23.357], [-19.33, 5.84, 23.357], [-22.276, 5.84, 23.357], [-25.222, 5.84, 23.357], [-14.91, 3.714, 23.357], [-17.856, 3.714, 23.357], [-20.803, 3.714, 23.357], [-23.749, 3.714, 23.357], [-26.695, 3.714, 23.357], [-13.437, 3.714, 25.455], [-16.384, 3.714, 25.455], [-19.33, 3.714, 25.455], [-22.276, 3.714, 25.455], [-25.222, 3.714, 25.455], [-14.91, 5.84, 25.455], [-17.856, 5.84, 25.455], [-20.803, 5.84, 25.455], [-23.749, 5.84, 25.455], [-26.695, 5.84, 25.455]]}, "notes_on_the_results": {"warnings": ["The ceramic itself would cleave for less than the work of adhesion, at 0.43 J/m².", "The film lies on a thinner slab than the surface energy is for, and wasn't tried on a thicker one.", "PET-MAD has no long-range dispersion, and widens the gaps between this crystal's layers. The lowest is held 6% too wide. DFT may have stopped before the upper ones closed, so a rise of the whole top layer isn't the film's doing, and the work to part may be a little low.", "The film lies far from the ceramic, and its relaxation tested each atom's force but not the net pull on the film. So it may lie a little high, which would make the work to part a little low."]}, "run_times": ["search of a film's placings with PET-MAD (136 atoms): 161 s on 16 vCPUs (AMD EPYC).", "r²SCAN+rVV10 relaxation of a slab, 5 runs (40 to 136 atoms): 39 to 584 s each on 16 vCPUs (AMD EPYC, Intel Xeon)."]}